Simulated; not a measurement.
{"property": "adsorption energy", "adsorbate": "HCHO", "adsorbate_name": "formaldehyde", "adsorbate_formula": "CH2O", "surface": "bare RuAl(110)", "series": ["Adsorption of HCHO on bare silicides and aluminides, changing the compound"], "definition": "The energy of the slab with one adsorbate, less those of the relaxed clean slab and the free adsorbate, so that a negative one means binding. It has no zero-point, thermal or spin–orbit term.", "method": "Plane-wave PAW DFT, with a dipole correction and Gaussian smearing of 0.2 eV, extrapolated to none. r²SCAN+rVV10 relaxed the slabs at a cutoff of 570 eV with a shifted 2×2 mesh, and their energies are single points with a Γ-centred 3×3 mesh. rev-vdW-DF2, vdW-DF2 and RPBE each relaxed the lowest structure and its references again, with no search of its own (so a looser form may be lower in it) and with the slab scaled to its own lattice, at 510 eV (570 for vdW-DF2). The free adsorbate is in a box, at Γ with 0.01 eV of smearing. The DFT code's cutoffs are the middle of a smooth edge, and its single points have its search for lower electronic states. The slab's runs have no spin, though r²SCAN+rVV10 would lower the clean one's free energy at this smearing by 0.04 eV by making it magnetic, which is probably an artefact.", "slab": "The slab was cut from the bulk crystal, with 4 atomic layers. The lowest 2 are held at the bulk's places. Its cell has 32 Ru and 32 Al, and one adsorbate on one side, which is 1.00 per nm².", "search": "The learned potential PET-MAD with D3 and another learned potential proposed poses from 208 starts and 48 further moves. DFT took a few steps in 10 trials, and went on to relax 3. The search was for the whole molecule, and didn't look for its reactions, whose products may lie much lower. Starts were put in contact, so a barrier may lie between the gas and a structure here.", "known_errors": "Against 16 measured energies of NH₃ and small organic molecules on Cu, Ag, Au and Pt, r²SCAN+rVV10 failed our check. It missed them by 0.22 eV on average (31% of their mean), always binding too strongly, and changes between like cases by 0.22 eV (42%). The other methods' errors in the energies were 11% in rev-vdW-DF2, 34% in vdW-DF2 and 55% in RPBE (4 cases). Against the RPA on its own structures, on Cu, Ru, Mo and TiN, r²SCAN+rVV10 bound molecules more strongly by 0.42 eV on average (44%, in 38 cases), and atoms and radicals by 0.45 eV (12%, in 17). rev-vdW-DF2 did so by 21% and 13%. In 70 random cases, two searches that were at least as thorough as this one differed by over 0.05 eV in five (by up to 1.2 eV, or about 50%), and in a sixth only one of them found a minimum with the molecule whole. So a lower structure is missed in a few per cent or more. In 25 cases, 1.3 to 2 times the area moved the energy by 0.02 eV on average (1%), and 0.19 at most. On ten metallic faces two more held layers moved CO's and O's energies by 0.06 eV on average (2%), and by 0.13 at most.", "adsorption_energy_eV": {"r²SCAN+rVV10": -1.96, "rev-vdW-DF2": -1.73, "vdW-DF2": -0.93, "RPBE": -0.98}, "agreement": "The 4 functionals agree on the sign. They span 1.03 eV, or 53% of r²SCAN+rVV10's value.", "log10_of_the_desorption_rate_per_s": {"about": "Only an estimate, which takes the binding energy for the barrier. Its prefactor of 1e15 per second is assumed, and could be off by two or three powers of ten. Each 0.1 eV of error in the energy is about another, and r²SCAN+rVV10 mostly binds too strongly, so the true rate is probably higher, and may lie outside the range. A reaction may come first.", "150 °C": {"r²SCAN+rVV10": -8, "range_over_the_functionals": [-8, 4]}, "300 °C": {"r²SCAN+rVV10": -2, "range_over_the_functionals": [-2, 7]}}, "in_r²SCAN+rVV10": {"geometry": {"about": "A bond here is a distance within 0.4 Å of the sum of two covalent radii, or 0.3 Å with H.", "binding": "Its C is bonded to 2 Ru of the surface; 1 of its H is bonded to 1 Ru of the surface; its O is bonded to 1 Al and 1 Ru of the surface.", "bonds_to_the_surface": {"adsorbate C (which had bonds to 2 H and 1 O) to surface Ru": {"ang": [2.14, 2.15], "bond_index_ICOBI": [0.48, 0.39]}, "adsorbate H (which had bonds to 1 C) to surface Ru": {"ang": [1.78], "bond_index_ICOBI": [0.17]}, "adsorbate O (which had bonds to 1 C) to surface Al": {"ang": [1.89], "bond_index_ICOBI": [0.45]}, "adsorbate O (which had bonds to 1 C) to surface Ru": {"ang": [2.24], "bond_index_ICOBI": [0.23]}}, "height_of_its_lowest_O_over_the_outermost_Al_and_Ru_ang": 1.62, "its_most_changed_bonds_free_and_adsorbed_ang": {"C–O": [[1.198, 1.371]], "C–H": [[1.109, 1.232], [1.109, 1.092]]}, "angles_free_and_adsorbed_deg": {"at its bonded C": [[116.0, 122.0, 122.0], [104.0, 112.6, 112.7]]}, "largest_move_in_the_slab_but_for_H_ang": {"Al": 0.18}, "shortest_distance_to_its_periodic_images_ang": 8.41}, "parts_of_the_energy_eV": {"straining_the_slab": 0.24, "straining_the_adsorbate": 2.07, "joining_the_two_in_those_shapes": -4.27}, "rVV10's_term_within_the_whole_eV": -0.23, "bader_charges_e": {"net_on_the_adsorbate's_atoms": -0.9, "at_its_closest_bonds_before_and_after": {"adsorbate C (which had bonds to 2 H and 1 O)": [1.1, 0.3], "adsorbate H (which had bonds to 1 C)": [0.02, -0.01], "surface Al": [1.72, 2.06], "adsorbate O (which had bonds to 1 C)": [-1.14, -1.26]}}, "dipole_of_the_free_adsorbate_debye": 2.3, "work_function_clean_and_covered_eV": [4.82, 4.66], "d_band_centre_of_the_clean_site_from_the_fermi_level_eV": {"Ru": -0.92}, "vibrations": {"about": "Harmonic and unscaled. The slab is fixed but for atoms bonded to the adsorbate (unless 6.5 or more times as heavy as their partner), so some modes are partly the slab's. The zero-point change is with all of it fixed. The adsorbed list has only modes with over 12% of their kinetic energy on the adsorbate. Modes against the surface are rough, and those under 100 cm⁻¹ aren't listed.", "free_per_cm": [2906, 2856, 1813, 1530, 1265, 1194], "adsorbed_per_cm": [3051, 1803, 1480, 1268, 1039, 947, 722, 511, 442, 310, 298, 262, 220, 175, 147, 133], "change_of_zero_point_energy_on_adsorption_eV": 0.02}, "other_relaxed_structures": [{"binding": "Its C is bonded to 1 Ru of the surface; its O is bonded to 1 Al and 2 Ru of the surface.", "closest_bonds": ["adsorbate C (which had bonds to 2 H and 1 O) to surface Ru, 2.08 Å", "adsorbate O (which had bonds to 1 C) to surface Al, 1.86 Å"], "energy_from_the_same_zero_eV": -1.73}, {"binding": "Its C is bonded to 1 Ru of the surface; its O is bonded to 1 Al and 1 Ru of the surface.", "closest_bonds": ["adsorbate C (which had bonds to 2 H and 1 O) to surface Ru, 2.09 Å", "adsorbate O (which had bonds to 1 C) to surface Al, 1.87 Å"], "energy_from_the_same_zero_eV": -1.72}], "structure": {"about": "In Å, from the slab's nearest atom, with z along the outward normal.", "cell_ang": [[11.907, 0.0, 0.0], [-5.954, 8.42, 0.0], [0.0, 0.0, 23.0]], "adsorbate": ["C 1.40 0.28 1.60", "O 2.06 1.48 1.56", "H 1.69 -0.32 2.46", "H 0.18 0.42 1.72"], "nearest_atoms_of_the_slab": ["Ru 0.00 0.00 0.00", "Al 1.45 2.35 -0.01", "Ru 2.84 0.03 0.04", "Al 1.48 -2.13 -0.12", "Al -1.48 2.14 -0.06", "Al 4.44 2.20 -0.10", "Al -1.50 -2.00 -0.07", "Ru 2.96 4.39 -0.10", "Ru -3.01 0.08 -0.06", "Al 1.47 0.07 -2.14", "Ru 2.93 2.18 -2.12"]}}, "as_the_other_functionals_relaxed_it": {"rev-vdW-DF2": {"lattice_longer_by_percent": 0.5, "binding": "Its C is bonded to 2 Ru of the surface; its O is bonded to 1 Al and 1 Ru of the surface; 1 of its H is bonded to 1 Ru of the surface.", "bond_from_its_C_to_Ru_ang": 2.15}, "vdW-DF2": {"lattice_longer_by_percent": 2.7, "binding": "Its C is bonded to 2 Ru of the surface; its O is bonded to 1 Al and 1 Ru of the surface; 1 of its H is bonded to 1 Ru of the surface.", "bond_from_its_C_to_Ru_ang": 2.2}, "RPBE": {"lattice_longer_by_percent": 1.5, "bond_from_its_C_to_Ru_ang": 2.17}}, "orbital_levels_from_the_vacuum_eV": {"about": "An empty level within 1.2 eV of the vacuum is left out.", "r²SCAN+rVV10": {"free_adsorbate": {"highest_filled": -6.51, "lowest_empty": -2.29}}}, "runs_below": "They are those on the slab with its adsorbate, and any that ran out of memory. The references' had like inputs, and are left out with their warnings. The first steps were stopped after six on purpose, which the DFT code can call a failure.", "run_times": ["relaxations with a learned potential, and not DFT (68 atoms): 26 s on one shared H100.", "search for poses with the learned potential PET-MAD-S 1.6.0 and D3 (68 atoms): 415 s on 16 vCPUs (Intel Xeon).", "r²SCAN+rVV10 first steps from several poses in the DFT code, 3 runs (68 atoms): 172 to 469 s each on 8 vCPUs (AMD EPYC, Intel Xeon).", "r²SCAN+rVV10 forces at displaced structures, for vibrations, in the DFT code (68 atoms): 1,026 s on 8 vCPUs (AMD EPYC).", "r²SCAN+rVV10 single point, 3 runs (68 atoms): 197 to 1,177 s each on 8 vCPUs (AMD EPYC, Intel Xeon).", "rev-vdW-DF2 relaxation (68 atoms): 104 s on 8 vCPUs (Intel Xeon).", "rev-vdW-DF2 single point (68 atoms): 39 s on 8 vCPUs (AMD EPYC).", "vdW-DF2 relaxation (68 atoms): 96 s on 8 vCPUs (AMD EPYC).", "vdW-DF2 single point (68 atoms): 194 s on 8 vCPUs (Intel Xeon).", "RPBE relaxation (68 atoms): 106 s on 8 vCPUs (Intel Xeon).", "RPBE single point (68 atoms): 73 s on 8 vCPUs (Intel Xeon)."]}